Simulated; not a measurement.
{"formula": "CaMg2Al", "space_group": "Cmcm", "property": "plasma frequency and Fermi velocity", "method": {"name": "r²SCAN", "program": "The DFT code and BoltzTraP2 26.3.1", "known_error": "In our tests on 28 metals, its plasma frequencies missed the measured ones by 13% in the median and were mostly too high, most of all in the magnets Fe and FeSn, at 1.7 and 2.6 times the measured."}, "notes": ["BoltzTraP2 interpolated the bands from 3276 irreducible k-points. The sums over the Fermi surface are at 300 K, without spin–orbit coupling. The plasma frequency is Drude's, unscreened. All electrons are taken to have one mean free path λ, which isn't calculated. Correlations that make electrons heavier are left out."], "structure": {"cell": {"a": 4.611, "b": 11.119, "c": 7.866}, "sites": [["Ca", "4c", 0, 0.0716, 0.25], ["Mg", "8f", 0, 0.3589, 0.0564], ["Al", "4c", 0, 0.7838, 0.25]], "relaxed_in": "r²SCAN", "starting_structure": "a calculated one from the Alexandria database"}, "values": {"plasma_frequency_eV": 4.13, "rms_fermi_velocity_1e5_m_per_s": 5.92, "resistivity_times_mean_free_path_1e-16_ohm_m2": 18.3, "lowest_plasma_frequency_eV": 3.89, "highest_plasma_frequency_eV": 4.39, "resistivity_times_mean_free_path_along_best_axis_1e-16_ohm_m2": 17.4, "resistivity_times_mean_free_path_along_worst_axis_1e-16_ohm_m2": 19.3}, "ground_state": {"method": "r²SCAN", "program": "dft", "energy_above_hull_meV_per_atom": 41, "magnetic_order": "none"}, "notes_on_the_results": {"notes": ["The plasma frequency is 4.39 eV along a, 4.11 along c and 3.89 along b, with a root mean square of 4.13. On their own k-mesh, these sums have 0.47 states per eV and atom at the Fermi level.", "The resistivity times λ is 17.4 × 10⁻¹⁶ Ω m² along a, 18.1 along c and 19.3 along b, with a harmonic mean of 18.3."]}, "run_times": {"this_property": ["r²SCAN single point with band energies (8 atoms, 240 k-points, bands at 75 k-points): 17 s on 4 vCPUs (AMD EPYC).", "r²SCAN single point with band energies, 8 runs (8 atoms, 240 k-points): from 7 s (bands at 172 k-points) to 40 s (bands at 3,276 k-points) on 16 vCPUs (AMD EPYC), summing to 1.9 min.", "BoltzTraP2, band interpolation and Boltzmann transport, 4 runs (8 atoms, 4 bands): from 7 s (75 irreducible k-points) to 12 s (1,145 irreducible k-points) on 4 vCPUs (Intel Xeon), summing to 38 s.", "BoltzTraP2, band interpolation and Boltzmann transport (8 atoms, 4 bands, 3,276 irreducible k-points): 35 s on 32 vCPUs (AMD EPYC).", "Together these used 53 vCPU-minutes."]}}